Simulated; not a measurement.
{"formula": "Sm2Tc2O7", "space_group": "Fd-3m", "property": "magnetic ground state among collinear orders", "method": {"name": "r²SCAN", "program": "our DFT code", "known_error": "On insulators without a U in our tests, it told rightly whether a magnet has a net moment or is an antiferromagnet in 124 of 135, missed measured ordered moments by 0.4 μB on average, and gave an order to 9 of 22 that really have none. Its competing phases and elements may have used one too. Put on one zero, their energies agreed within 0.13 meV per atom in nine of ten, but about one magnetic run in fifty ended in another state."}, "notes": ["The moments are spins alone, and a site's is that within a sphere whose radius is about 0.4 of its atom's shortest bond. That holds only a third to three quarters of a 4d or 5d ion's spin.", "A label such as O2 counts that element's sites, in the structure's order.", "Sm is calculated as trivalent, with its 4f electrons held in the core, so their moment and levels are left out. Its PAW file is pslibrary's, regenerated with an added f projector that was set by agreement with VASP.", "Sm's empty 4f level may really lie below the conduction band, and narrow the gap."], "caution": "Some of these results are doubtful; see the notes after them.", "structure": {"origin_choice": 2, "cell": {"a": 10.357}, "sites": [["Sm", "16c", 0, 0, 0], ["Tc", "16d", 0.5, 0.5, 0.5], ["O", "8a", 0.125, 0.125, 0.125], ["O", "48f", 0.4174, 0.125, 0.125]], "relaxed_in": "r²SCAN", "starting_structure": "a calculated one from the Materials Project"}, "values": {"magnetic_order_without_4f_moments": "antiferromagnetic", "kind_of_order_is_decided_in_this_method": true, "net_moment_without_4f_moments_μB_per_formula_unit": 0.0, "site_moments_without_4f_moments_μB": {"Tc": [1.7, -1.7], "O2": [0.09, -0.09, 0.0]}, "list_of_orders": [{"order": "the ground state's order (spins opposed in 2/3 of the Tc–Tc pairs at 3.67 Å and 1/3 at 6.35 Å)", "energy_meV_per_magnetic_atom": -52}, {"order": "spins opposed in 2/3 of the Tc–Tc pairs at 3.67 Å and 2/3 at 6.35 Å", "energy_meV_per_magnetic_atom": -46}, {"order": "spins opposed in half of the Tc–Tc pairs at 3.67 Å and half at 6.35 Å", "energy_meV_per_magnetic_atom": -35}, {"order": "spins opposed in 1/3 of the Tc–Tc pairs at 3.67 Å and 2/3 at 6.35 Å", "energy_meV_per_magnetic_atom": -33}, {"order": "parallel spins", "energy_meV_per_magnetic_atom": 0}]}, "ground_state": {"method": "r²SCAN", "program": "our DFT code", "energy_above_hull_meV_per_atom": 0}, "notes_on_the_results": {"notes": ["By their coarse meshes of k-points, the list's energies can be several meV off.", "Spins are opposed in 2/3 of the Tc–Tc pairs at 3.66 Å.", "This is the lowest state found from six collinear starts. The list's distances and energies, per Tc, are from rougher runs with fewer k-points, on the structure relaxed from parallel spins. With the two compared states relaxed and with the full k-points, this state lies 58 meV per Tc below parallel spins. The list leaves out the state without moments, which lies at +1089.", "In its magnetic order, a distortion shifts atoms by up to 0.02 Å, which is averaged out in the structure that is given.", "Without a U, the gap in r²SCAN of a compound with moments on an open d shell can be several times too narrow."]}}